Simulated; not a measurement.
{"formula": "CaSn(SO4)2", "space_group": "P-3m1", "property": "electric field gradients and quadrupole couplings", "method": {"name": "r²SCAN", "program": "dft", "known_error": "In our tests on 74 crystals, 83 quadrupole couplings of various elements lay typically 10% from the measured ones, and within 25% four times in five, though small ones can be far off."}, "notes": ["The gradients are for atoms at rest. Vzz is the tensor's principal value of largest size. A coupling is the size of eQVzz/h, for the isotope's tabulated quadrupole moment Q (Stone, IAEA, INDC(NDS)-0833, 2021). A site's number counts its element's sites in the structure's order.", "Spin–orbit coupling is left out, which can move the gradients at and beside Sn. In our tests it moved some heavy elements' by next to nothing, and Bi's in Bi₂Se₃ by over half.", "The remaining notes are on the crystal's structure and ground state.", "The gap in r²SCAN is typically 20 to 30% too narrow, by our tests."], "values": {"sites": {"Ca": {"Vzz_1e21_V_per_m2": -3.58, "asymmetry": 0.0, "isotope": "43Ca", "quadrupole_coupling_size_MHz": 3.53, "highest_NQR_line_MHz": 0.757}, "Sn": {"Vzz_1e21_V_per_m2": -3.74, "asymmetry": 0.0}, "S": {"Vzz_1e21_V_per_m2": -1.79, "asymmetry": 0.0, "isotope": "33S", "quadrupole_coupling_size_MHz": 3.01, "highest_NQR_line_MHz": 1.5}, "O1": {"Vzz_1e21_V_per_m2": 12.6, "asymmetry": 0.0, "Vzz_axis": "along c (towards a neighbouring S)", "isotope": "17O", "quadrupole_coupling_size_MHz": 7.8, "highest_NQR_line_MHz": 2.34}, "O2": {"Vzz_1e21_V_per_m2": 13.9, "asymmetry": 0.25, "Vzz_axis": "towards a neighbouring S", "isotope": "17O", "quadrupole_coupling_size_MHz": 8.63, "highest_NQR_line_MHz": 2.56}}}, "structure": {"cell": {"a": 5.252, "c": 7.446}, "sites": [["Ca", "1a", 0, 0, 0], ["Sn", "1b", 0, 0, 0.5], ["S", "2d", "1/3", "2/3", 0.1841], ["O", "2d", "1/3", "2/3", 0.9878], ["O", "6i", 0.1792, 0.8208, 0.2511]], "relaxed_in": "r²SCAN", "starting_structure": "a calculated one from the Alexandria database"}, "ground_state": {"method": "r²SCAN", "program": "dft", "energy_above_hull_meV_per_atom": 130, "magnetic_order": "none"}, "notes_on_the_results": {"notes": ["By Löwdin's projections, O1's p orbital along the axis of Vzz holds 1.45 electrons, and the two across it 1.77 each on average; O2's p orbital along the axis of Vzz holds 1.44 electrons, and the two across it 1.79 each on average. These counts move charge from anions to cations, so they compare only between sites with like neighbours, and to about 0.03 electron. In our tests such counts followed large changes of a gradient, but not always those of about 10%."]}, "run_times": {"this_property": ["r²SCAN single point with electric field gradients (12 atoms, 240 k-points): 6 s on 4 vCPUs (AMD EPYC).", "r²SCAN single point (12 atoms, 240 k-points): 9 s on 4 vCPUs (AMD EPYC).", "Together these used 60 vCPU-seconds."]}}